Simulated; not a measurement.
{"formula": "MgCd4O5", "space_group": "I4/m", "property": "Seebeck coefficient against doping and temperature", "of": {"carriers": "electrons"}, "method": {"name": "Boltzmann equation at a constant relaxation time, on HSE06's bands with spin–orbit coupling, as our own script fitted them to its levels and r²SCAN's", "program": "The DFT code and BoltzTraP2 26.3.1", "known_error": "In our tests on 16 doped crystals with gaps under 1 eV in r²SCAN, it missed 66 measured coefficients by 20 μV/K in the median, and nine in ten by under 70."}, "notes": ["BoltzTraP2 interpolated the bands from 484 k-points that symmetry leaves distinct, and misses further points near the edges by about 1 meV.", "Each mass is that of one parabolic band with as many electrons and the same conductivity or Seebeck coefficient.", "The values without an axis are for grains of all orientations side by side.", "While one sign of carrier conducts, the coefficient depends on how the relaxation time changes with energy, and not on its length. The second set of values has scattering in proportion to the density of states, which in doped crystals missed measurements by more, nearly always falling short, and sometimes had the wrong sign.", "The highest power factor is sought among the dopings of 10¹⁷ to 10²¹ per cm³ that give the coefficient the carriers' own sign, and leave the Fermi level within 0.5 eV of the gap.", "Doping only moves the Fermi level in the static crystal's bands, which is crude at 10²¹ per cm³. Phonon drag and polarons are left out, and whether the crystal can be so doped or so heated isn't calculated.", "The remaining notes are on the crystal's structure and ground state.", "The gap of an oxide of Zn, Cd, In or tetravalent Sn in r²SCAN is often half the real one."], "caution": "Some of these results are doubtful; see the notes after them.", "structure": {"cell": {"a": 7.316, "c": 4.623}, "sites": [["Mg", "2a", 0, 0, 0], ["Cd", "8h", 0.2016, 0.4023, 0], ["O", "2b", 0, 0, 0.5], ["O", "8h", 0.0878, 0.7193, 0]], "relaxed_in": "r²SCAN", "starting_structure": "a calculated one from the Alexandria database"}, "values": {"net_doping_per_cm3": [1e+18, 1e+19, 1e+20, 1e+21], "seebeck_coefficient_microvolt_per_K": {"300 K": [-288, -117, -30, null], "600 K": [-378, -190, -60, null], "900 K": [-432, -240, -87, null]}, "seebeck_coefficient_with_scattering_by_density_of_states_microvolt_per_K": {"300 K": [-240, -82, -15, null], "600 K": [-328, -145, -32, null], "900 K": [-379, -190, -50, null]}, "seebeck_coefficient_by_axis_microvolt_per_K": {"a": {"300 K": [-288, -117, -30, null], "600 K": [-378, -190, -60, null], "900 K": [-432, -240, -87, null]}, "c": {"300 K": [-288, -117, -30, null], "600 K": [-378, -191, -60, null], "900 K": [-432, -240, -87, null]}}, "conductivity_over_relaxation_time_1e18_per_ohm_m_s": {"300 K": [0.14, 1.3, 12, null], "600 K": [0.13, 1.3, 11, null], "900 K": [0.13, 1.2, 11, null]}, "conductivity_over_relaxation_time_by_axis_1e18_per_ohm_m_s": {"a": {"300 K": [0.14, 1.3, 11, null], "600 K": [0.13, 1.3, 11, null], "900 K": [0.13, 1.2, 11, null]}, "c": {"300 K": [0.14, 1.4, 12, null], "600 K": [0.13, 1.3, 12, null], "900 K": [0.13, 1.3, 11, null]}}, "undoped_seebeck_coefficient_microvolt_per_K": {"900 K": -509}, "undoped_seebeck_coefficient_with_scattering_by_density_of_states_microvolt_per_K": {"900 K": -679}, "undoped_seebeck_coefficient_by_axis_microvolt_per_K": {"a": {"900 K": -648}, "c": {"900 K": -292}}, "undoped_conductivity_over_relaxation_time_1e18_per_ohm_m_s": {"900 K": 0.0043}, "undoped_conductivity_over_relaxation_time_by_axis_1e18_per_ohm_m_s": {"a": {"900 K": 0.0039}, "c": {"900 K": 0.005}}, "undoped_carriers_of_each_sign_per_cm3": {"900 K": 3e+16}, "fermi_level_above_the_conduction_band_bottom_eV": {"300 K": [-0.02, 0.08, 0.35, null], "600 K": [-0.09, 0.05, 0.35, null], "900 K": [-0.19, 0.0, 0.33, null]}, "conductivity_mass_in_electron_masses": {"300 K": [0.21, 0.21, 0.24, null], "600 K": [0.21, 0.22, 0.25, null], "900 K": [0.22, 0.23, 0.25, null]}, "seebeck_mass_in_electron_masses": {"300 K": [0.2, 0.2, 0.22, null], "600 K": [0.2, 0.2, 0.22, null], "900 K": [0.21, 0.21, 0.22, null]}, "highest_power_factor_over_relaxation_time_1e10_W_per_m_K2_s": {"300 K": 1.8, "600 K": 5.1, "900 K": 9.2}, "doping_at_that_power_factor_per_cm3": {"300 K": 8e+18, "600 K": 2e+19, "900 K": 4e+19}, "seebeck_coefficient_at_that_power_factor_microvolt_per_K": {"300 K": -134, "600 K": -134, "900 K": -134}, "gap_of_these_bands_eV": 1.33}, "ground_state": {"method": "r²SCAN", "program": "dft", "energy_above_hull_meV_per_atom": 45, "magnetic_order": "none"}, "notes_on_the_results": {"notes": ["The bands are r²SCAN's, corrected by a fit to HSE06's own levels at 39 k-points. Near the edges the fit misses a point that is left out of it by about 1 meV, on average.", "The bands have a gap of 1.33 eV, against a gap of 0.53 eV in r²SCAN with spin–orbit coupling.", "Within 0.3 eV of their bottom, the conduction bands have minima at Γ (one valley).", "The undoped values hang on the gap, and the coefficient above all on the assumption that electrons and holes have the same relaxation time. At 900 K they hold only for a perfect crystal, since a real one's defects can outnumber so few carriers. At 900 K the coefficient can be tens of μV/K off, since the sums count no state over 18 kT from the Fermi level. At 300 and 600 K the gap is too wide for the sums to give them.", "A null Seebeck coefficient at one doping is where the Fermi level would lie over 0.5 eV beyond the gap, which wasn't calculated."]}, "run_times": {"this_property": ["r²SCAN+SOC single point with band energies, 9 runs (10 atoms, 160 k-points): from 8 s (bands at 3 k-points) to 24 s (bands at 107 k-points) on 16 vCPUs, summing to 2.1 min.", "Gaussian-process model of a hybrid's correction to the bands, 3 runs: 2 to 3 s each on 4 vCPUs (AMD EPYC), summing to 7 s.", "HSE06+SOC single point with band energies, 2 runs (10 atoms, 45 k-points, light settings): 55 s (bands at 12 k-points) and 68 s (bands at 18 k-points) on 16 vCPUs (AMD EPYC).", "BoltzTraP2, band interpolation and Boltzmann transport (10 atoms, 6 bands, 484 irreducible k-points): 8 s on 4 vCPUs (AMD EPYC).", "BoltzTraP2, band interpolation and search for valleys (10 atoms, 6 bands, 484 irreducible k-points): 5 s on 4 vCPUs (AMD EPYC).", "Together these used 69 vCPU-minutes."]}}